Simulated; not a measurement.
{"formula": "Ti3SiN4", "space_group": "Pm-3m", "property": "phonon spectrum", "method": {"name": "harmonic phonons by finite displacements in r²SCAN", "program": "Our DFT code for the forces and phonopy 4.13 for the interpolation, with our own scripts for the force constants and sums", "known_error": "In our tests of r²SCAN, 11 of 136 crystals with a measured structure had an imaginary mode, and in 7 crystals whose lowest mode was at 20i to 73i cm⁻¹, VASP's lay within 9 cm⁻¹ of it."}, "notes": ["The force constants are from frozen waves at 6 distinct wavevectors, on a superlattice that is at least 11 Å across.", "Its magnetic state has less symmetry than its space group, as has any distortion that comes with it, which can split modes, and where it makes two kinds of one named point, the softer is listed.", "The electrons are smeared by 0.15 eV, which weakens any anomaly that comes from the Fermi surface.", "The zone's boundary is listed only where a wave doubles the cell.", "The k-points can move a metal's low modes far: in our tests a denser mesh raised one by half in one metal, and made a large imaginary one real in another.", "The spectrum is that of this magnetic state, and weak moments that the real metal lacks could hide an instability.", "The dispersion's lines are in the reciprocal axes of the conventional cell, and run from Γ up to the wave that doubles the primitive cell. A point with * is interpolated, which is least sure for the lowest branches, and can make a real mode imaginary. The moments make some equivalent directions unlike. Each line is only one of those, and its indices don't say which.", "A negative frequency is an imaginary one."], "caution": "Some of these results are doubtful; see the notes after them.", "structure": {"cell": {"a": 4.228}, "sites": [["Ti", "3c", 0, 0.5, 0.5], ["Si", "1a", 0, 0, 0], ["N", "1b", 0.5, 0.5, 0.5], ["N", "3d", 0.5, 0, 0]], "relaxed_in": "r²SCAN", "starting_structure": "an ordered model of a disordered alloy, made by putting other elements into a structure from the Materials Project or the Crystallography Open Database and relaxing it with the learned potential PET-OMat"}, "values": {"has_imaginary_modes": true, "most_imaginary_frequency_cm-1": -435, "most_imaginary_at": "M", "highest_frequency_cm-1": 627, "optical_frequencies_at_gamma_cm-1": [-348, -348, -348, 240, 242, 242, 255, 255, 255, 309, 309, 309, 524, 524, 524, 556, 556, 556, 569, 569, 569], "frequencies_at_zone_boundary_cm-1": {"M": [-435, -398, -102, 114, 116, 174, 178, 183, 215, 242, 242, 244, 248, 308, 312, 500, 502, 516, 552, 554, 580, 593, 593, 626], "X": [-379, -379, -313, 161, 161, 162, 163, 201, 225, 231, 263, 266, 268, 286, 286, 517, 518, 539, 539, 553, 554, 561, 586, 595], "R": [-307, -162, -162, -81, -75, -75, 46, 151, 151, 192, 192, 192, 318, 320, 320, 546, 546, 546, 562, 563, 563, 622, 622, 623]}, "dispersion_cm-1": {"(ζ, 0, 0)": {"ζ = 0": [-348, -348, -348, 0, 0, 0, 240, 241, 241, 255, 255, 255, 309, 309, 309, 524, 524, 524, 556, 556, 556, 569, 569, 570], "ζ = 1/8*": [-354, -354, -346, 46, 46, 97, 235, 238, 239, 253, 259, 260, 300, 304, 304, 526, 526, 533, 554, 555, 562, 567, 567, 574], "ζ = 1/4*": [-367, -367, -338, 85, 85, 173, 221, 225, 226, 246, 269, 270, 282, 292, 292, 526, 526, 549, 549, 551, 562, 563, 574, 583], "ζ = 3/8*": [-376, -376, -323, 122, 122, 198, 199, 207, 216, 236, 266, 270, 271, 286, 287, 521, 521, 542, 543, 556, 557, 560, 583, 592], "ζ = 1/2": [-379, -379, -313, 161, 161, 162, 163, 201, 225, 231, 263, 266, 268, 286, 286, 517, 518, 539, 539, 553, 554, 561, 586, 595]}, "(ζ, ζ, 0)": {"ζ = 0": [-348, -348, -348, 0, 0, 0, 240, 241, 241, 255, 255, 255, 309, 309, 309, 524, 524, 524, 556, 556, 556, 569, 569, 570], "ζ = 1/8*": [-361, -359, -345, 66, 79, 127, 225, 240, 242, 252, 260, 261, 289, 298, 304, 528, 534, 536, 553, 558, 563, 565, 571, 574], "ζ = 1/4*": [-394, -384, -320, 122, 134, 192, 192, 237, 238, 239, 244, 265, 276, 283, 306, 529, 538, 548, 550, 550, 570, 575, 585, 588], "ζ = 3/8*": [-424, -396, -230, 140, 153, 161, 177, 209, 219, 235, 253, 257, 260, 298, 311, 513, 514, 526, 552, 556, 579, 587, 592, 613], "ζ = 1/2": [-435, -398, -102, 114, 116, 174, 178, 183, 215, 242, 242, 244, 248, 308, 312, 500, 502, 516, 552, 554, 580, 593, 593, 626]}, "(ζ, ζ, ζ)": {"ζ = 0": [-348, -348, -348, 0, 0, 0, 240, 241, 241, 255, 255, 255, 309, 309, 309, 524, 524, 524, 556, 556, 556, 569, 569, 570], "ζ = 1/8*": [-372, -353, -353, 90, 90, 152, 226, 226, 250, 251, 259, 259, 276, 302, 302, 536, 536, 540, 557, 557, 563, 567, 573, 573], "ζ = 1/4": [-402, -347, -347, 141, 141, 178, 196, 196, 228, 228, 234, 254, 277, 317, 317, 552, 552, 552, 559, 559, 571, 581, 590, 590], "ζ = 3/8*": [-360, -269, -269, 74, 116, 116, 168, 168, 172, 199, 199, 208, 314, 324, 324, 547, 551, 551, 562, 562, 567, 609, 612, 612], "ζ = 1/2": [-307, -162, -162, -81, -75, -75, 46, 151, 151, 192, 192, 192, 318, 320, 320, 546, 546, 546, 562, 563, 563, 622, 622, 623]}}, "density_of_states": {"bin_width_cm-1": 40, "percent_of_modes": [0, 1, 2, 7, 8, 12, 10, 8, 2, 0, 0, 0, 1, 20, 13, 3], "percent_imaginary": 12.6}, "mean_frequency_cm-1": null, "zero_point_energy_meV_per_atom": null, "vibrational_entropy_J_per_K_mol_atoms": null, "isochoric_heat_capacity_J_per_K_mol_atoms": null}, "ground_state": {"method": "r²SCAN", "program": "our DFT code", "energy_above_hull_meV_per_atom": 467, "magnetic_order": "antiferromagnetic", "kind_of_order_is_decided_in_this_method": false}, "notes_on_the_results": {"notes": ["The imaginary modes weren't calculated again with more k-points, although too few can make one where the bands are steep.", "There are imaginary modes at 6 of the 6 wavevectors that were calculated. The lowest calculated mode is 435i cm⁻¹ at M. It has 86% of its kinetic energy on N and 14% on Si. N moves furthest. So in r²SCAN the crystal would distort at 0 K, but that functional can invent such a mode in a magnetic metal. In our test it gave a stable ferromagnet (hcp Co) a mode of about 250i cm⁻¹ in two codes, where PBEsol has a real one at 266 cm⁻¹. But 13% of the modes in its spectrum are imaginary, against 1% in that test.", "The sums over the modes don't count as values, since they need every mode to be real. With every imaginary mode, which is 12.6% of all, taken as a real one of the same size, the sums over the zone give a mean frequency of 364 cm⁻¹, a zero-point energy of 67.7 meV per atom, and at 298 K an entropy of 17.4 and a heat capacity of 19.0 J/(K·mol of atoms). The lowest gap in the spectrum runs from 326 to 500 cm⁻¹.", "The forces are those of its calculated antiferromagnetic order at 0 K.", "The remaining notes are on the crystal's structure and ground state.", "The magnetic order is undecided, since the lowest states are too close to rank with confidence. Only some starts reach its moments, and DFT often gives such a metal moments that the real one lacks, so this one's may not be real."]}, "run_times": {"this_property": ["Our DFT code, r²SCAN single point, 42 runs (spin-polarised): from 13 s (16 atoms, 784 k-points) to 6.7 min (32 atoms, 392 k-points) on 16 vCPUs, summing to 2.1 h.", "phonopy, phonon spectrum and thermal properties from given force constants (8 atoms): 2 s on 4 vCPUs (AMD EPYC).", "phonopy, phonon density of states from given force constants (8 atoms): 2 s on 4 vCPUs (AMD EPYC).", "phonopy, phonon dispersion from given force constants (8 atoms): 2 s on 4 vCPUs (AMD EPYC).", "Together these used 33 vCPU-hours."]}}